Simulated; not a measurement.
{"subject": "Diffusion of F along the Σ5 (210)[001] symmetric tilt boundary of Cu (fcc)", "series": ["Solutes and the host's own atoms diffusing along the Σ5 (210)[001] symmetric tilt boundary of Cu (fcc), in which the moving element changes", "Diffusion of F along grain boundaries of Cu (fcc), in which the boundary changes", "Diffusion of F along the Σ5 (210)[001] symmetric tilt boundary of metals, in which the host changes"], "method": "Plane-wave PAW r²SCAN, at a cutoff of 570 eV, with no spin–orbit coupling, zero-point energy, tunnelling or entropy. The periodic cell has 180 sites and one defect, 8.8 Å from its images. Its size is fixed, as are the atoms at its second boundary, 12.3 Å away. The perfect crystal's cell has 108 sites, and meshes that are about as dense. A learned potential proposed the defect's forms and the hops between them, some of several atoms at once, within about 4.5 Å of the boundary. An optimiser of ours then relaxed on r²SCAN's forces the forms that might be lowest, and the forms and saddles of the lowest routes, aiming at 0.03 eV/Å, on 4 k-points and with a Gaussian smearing of 0.25 eV. Those runs had no spin. It passed by those of the host's hops that the potential, corrected by the case's DFT results, put about 0.3 eV or more under their route's top. Hops in which atoms pass from site to site in a ring round the cell were left out. Each relaxed hop was traced from end to end, in steps that move no atom by more than about 1 Å, so a short one may have no points but its ends and its top. No frequencies were calculated. Each energy is a single point on 27 k-points, with a search for lower electronic states, extrapolated from a smearing of 0.15 eV. There the program solves a few k-points and interpolates to the rest, and the search's trials take a coarser mesh. The other methods are such single points on r²SCAN's deciding structures, on 27 k-points, scaled to their own volume of Cu: PBEsol (510 eV, lengths × 0.9964) and RPBE (510 eV, lengths × 1.0269). Lengths, charges and moments are r²SCAN's. A route is a chain of hops that carries F on without end, at least partly along the named direction, and its migration barrier is its highest point over that defect's lowest form. A guest and its vacancy or extra atom travel together, within about half the cell's width, so routes on which they part are left out. Each activation energy counts from the lowest state in its own cell, so where the boundary binds the mover it can have a higher one than the crystal and still carry more. An activation energy adds the cost of forming that defect from the lowest state of F in the same cell, with the host's atoms taken from or given to the perfect crystal.", "known_errors": "In random cases without a gap, a second search, twice as hard and on another potential, changed the easiest direction's value by 0.03 eV on average (2% of the mean value), and by over 0.1 eV in 4 of 32, and the other direction's by 0.02 eV on average (1% of the mean value), and by over 0.1 eV in 3 of 32. In tests, mostly of metals' grain boundaries, a new search in a cell of about twice the area changed the easiest direction's value by 0.15 eV on average (8% of the mean value), and by over 0.1 eV in 7 of 12, and the other direction's by 0.13 eV on average (6% of the mean value), and by over 0.1 eV in 3 of 11. One ordered boundary or interface at 0 K isn't a real one, which is more disordered and has many routes.", "lab_check": "This sort missed its lab check, of activation energies in metals. Differences between guests in one metal were off by 0.41 eV, or 148% of their measured size. Differences between metals' self-diffusion were off by 0.50 eV, or 54% of their measured size. Most guests' measurements are of the triple product, which includes segregation, and were compared with the route's top over the guest in the perfect crystal. The median of three of our higher-energy boundaries stood for a polycrystal. Each was taken in its easiest direction, though a real polycrystal needs the harder ones too.", "clean_boundary": {"method": "r²SCAN", "crystal": "fcc", "sigma": 5, "disorientation_deg": 36.87, "energy_J_m2": 0.999, "excess_volume_A": 0.35, "work_of_separation_J_m2": 2.86, "roomiest_hole_radius_A": 2.02, "roomiest_hole_radius_in_the_bulk_A": 1.79, "repeat_in_coincidence_cells": 1, "found_by": "A search of 1,082 trials on interatomic potentials, ranked by the learned PET-MAD, varied the grains' slide, the boundary's number of atoms and its repeat, at the crystal's composition. r²SCAN relaxed the lowest candidates, and this is the lowest of those that ended soundly, or the simplest that ties with it."}, "in_the_perfect_crystal": [{"defect": "F on a site", "searched": {"PET-MAD": {"starts": 5, "forms": 1}, "r²SCAN": {"forms": 1}}, "forms": [{"form": "A", "F": {"neighbours_A": {"Cu": [2.23, 2.36, 2.4, 2.41, 2.45, 2.55, 2.61, 2.7, 2.73, 2.75, 2.78, 2.89]}, "next_atom_beyond_those_A": 3.32, "Voronoi_volume_A3": 11.7, "from_the_nearest_Cu_site_A": 0.36, "Bader_charge_e": -0.75}, "over_the_lowest_form_eV": {"r²SCAN": 0.0}}], "lowest_form_over_the_lowest_state_of_F_here_eV": {"r²SCAN": 0.0, "PBEsol": 0.0, "RPBE": 0.0}}, {"defect": "F in place of Cu, with one Cu vacancy", "searched": {"PET-MAD": {"starts": 20, "forms": 7, "paths": 67}, "r²SCAN": {"forms": 2, "paths": 1, "further_tops_looked_at": 2}}, "forms": [{"form": "A", "F": {"neighbours_A": {"Cu": [2.17, 2.17, 2.18, 2.18]}, "next_atom_beyond_those_A": 2.86, "Voronoi_volume_A3": 13.8, "from_the_nearest_Cu_site_A": 1.26, "Bader_charge_e": -0.76}, "emptiest_Cu_site_before_it_was_emptied": {"neighbours_A": {"Cu": [2.53, 2.53, 2.53, 2.53, 2.53, 2.53, 2.53, 2.53, 2.53, 2.53, 2.53, 2.53]}, "next_atom_beyond_those_A": 3.58, "Voronoi_volume_A3": 11.4}, "nearest_atom_to_that_site_now_A": 1.27, "F_to_that_A": 1.27, "over_the_lowest_form_eV": {"r²SCAN": 0.0}}, {"form": "B", "F": {"neighbours_A": {"Cu": [2.22, 2.24, 2.35, 2.46, 2.48, 2.57, 2.65, 2.69, 2.7]}, "next_atom_beyond_those_A": 2.8, "Voronoi_volume_A3": 11.7, "from_the_nearest_Cu_site_A": 0.42, "Bader_charge_e": -0.76}, "emptiest_Cu_site_before_it_was_emptied": {"neighbours_A": {"Cu": [2.53, 2.53, 2.53, 2.53, 2.53, 2.53, 2.53, 2.53, 2.53, 2.53, 2.53, 2.53]}, "next_atom_beyond_those_A": 3.58, "Voronoi_volume_A3": 11.4}, "nearest_atom_to_that_site_now_A": 2.46, "F_to_that_A": 4.62, "over_the_lowest_form_eV": {"r²SCAN": 0.69}}], "lowest_form_over_the_lowest_state_of_F_here_eV": {"r²SCAN": 0.45, "PBEsol": 0.59, "RPBE": 0.4}, "main_hops": [{"hop": 1, "between_forms": ["A", "B"], "atoms_that_move_A": [["Cu", 2.44], ["F", 1.36]], "F_at_the_top": {"neighbours_A": {"Cu": [2.08, 2.16, 2.25, 2.45, 2.47, 2.63]}, "next_atom_beyond_those_A": 2.83, "Voronoi_volume_A3": 12.4, "Bader_charge_e": -0.76}, "top_over_its_two_ends_eV": {"r²SCAN": [1.04, 0.35]}, "top_over_the_lowest_form_eV": {"r²SCAN": 1.04}}], "lowest_route_in_any_direction": {"hops_in_a_repeat": 6, "repeat_A": 2.53, "highest_hop": 1, "migration_barrier_eV": {"r²SCAN": 1.04, "PBEsol": 1.06, "RPBE": 0.91}}}, {"defect": "F as an interstitial", "searched": {"PET-MAD": {"starts": 23, "forms": 2, "paths": 8}, "r²SCAN": {"forms": 2, "paths": 1}}, "forms": [{"form": "A", "F": {"neighbours_A": {"Cu": [2.05, 2.06, 2.06, 2.06, 2.06, 2.06]}, "next_atom_beyond_those_A": 3.12, "Voronoi_volume_A3": 8.6, "Bader_charge_e": -0.8}, "over_the_lowest_form_eV": {"r²SCAN": 0.0}}, {"form": "B", "F": {"neighbours_A": {"Cu": [1.92, 1.92, 1.93, 1.93]}, "next_atom_beyond_those_A": 2.99, "Voronoi_volume_A3": 9.8, "Bader_charge_e": -0.76}, "over_the_lowest_form_eV": {"r²SCAN": 0.01}}], "lowest_form_over_the_lowest_state_of_F_here_eV": {"r²SCAN": 0.9, "PBEsol": 1.0, "RPBE": 0.87}, "main_hops": [{"hop": 1, "between_forms": ["B", "A"], "atoms_that_move_A": [["F", 1.56]], "F_at_the_top": {"neighbours_A": {"Cu": [1.91, 1.92, 1.92]}, "next_atom_beyond_those_A": 2.33, "Voronoi_volume_A3": 9.3, "Bader_charge_e": -0.78}, "top_over_its_two_ends_eV": {"r²SCAN": [0.2, 0.21]}, "top_over_the_lowest_form_eV": {"r²SCAN": 0.21}}], "lowest_route_in_any_direction": {"hops_in_a_repeat": 2, "repeat_A": 2.53, "highest_hop": 1, "migration_barrier_eV": {"r²SCAN": 0.21, "PBEsol": 0.21, "RPBE": 0.16}}}], "at_the_boundary": [{"defect": "F on a site", "searched": {"PET-MAD": {"starts": 22, "forms": 9}, "r²SCAN": {"forms": 1}}, "forms": [{"form": "A", "F": {"height_A": 0.84, "neighbours_A": {"Cu": [1.98, 2.19, 2.2, 2.23, 2.55]}, "next_atom_beyond_those_A": 2.92, "Voronoi_volume_A3": 12.3, "from_the_nearest_Cu_site_A": 0.78, "Bader_charge_e": -0.77}, "over_the_lowest_form_eV": {"r²SCAN": 0.0}}], "lowest_form_over_the_lowest_state_of_F_here_eV": {"r²SCAN": 0.0, "PBEsol": 0.0, "RPBE": 0.0}}, {"defect": "F in place of Cu, with one Cu vacancy", "searched": {"PET-MAD": {"starts": 219, "forms": 168, "paths": 537}, "r²SCAN": {"forms": 23, "paths": 18, "further_tops_looked_at": 47}}, "forms": [{"form": "A", "F": {"height_A": 0.77, "neighbours_A": {"Cu": [2.03, 2.03, 2.12, 2.14]}, "next_atom_beyond_those_A": 2.86, "Voronoi_volume_A3": 12.0, "from_the_nearest_Cu_site_A": 1.13, "Bader_charge_e": -0.78}, "emptiest_Cu_site_before_it_was_emptied": {"height_A": 1.13, "neighbours_A": {"Cu": [2.27, 2.4, 2.44, 2.44, 2.45, 2.45, 2.47, 2.62, 2.62, 2.7]}, "next_atom_beyond_those_A": 3.44, "Voronoi_volume_A3": 11.8}, "nearest_atom_to_that_site_now_A": 1.84, "F_to_that_A": 2.53, "over_the_lowest_form_eV": {"r²SCAN": 0.0}}, {"form": "B", "F": {"height_A": 1.07, "neighbours_A": {"Cu": [2.03, 2.14, 2.15]}, "next_atom_beyond_those_A": 2.42, "Voronoi_volume_A3": 11.8, "from_the_nearest_Cu_site_A": 0.57, "Bader_charge_e": -0.77}, "emptiest_Cu_site_before_it_was_emptied": {"height_A": 1.13, "neighbours_A": {"Cu": [2.27, 2.4, 2.44, 2.44, 2.45, 2.45, 2.47, 2.62, 2.62, 2.7]}, "next_atom_beyond_those_A": 3.44, "Voronoi_volume_A3": 11.8}, "nearest_atom_to_that_site_now_A": 1.69, "F_to_that_A": 4.1, "over_the_lowest_form_eV": {"r²SCAN": 0.04}}, {"form": "C", "F": {"height_A": 0.93, "neighbours_A": {"Cu": [2.0, 2.17, 2.19, 2.28, 2.4]}, "next_atom_beyond_those_A": 2.85, "Voronoi_volume_A3": 11.9, "from_the_nearest_Cu_site_A": 0.73, "Bader_charge_e": -0.78}, "emptiest_Cu_site_before_it_was_emptied": {"height_A": 1.13, "neighbours_A": {"Cu": [2.27, 2.4, 2.44, 2.44, 2.45, 2.45, 2.47, 2.62, 2.62, 2.7]}, "next_atom_beyond_those_A": 3.44, "Voronoi_volume_A3": 11.8}, "nearest_atom_to_that_site_now_A": 1.64, "F_to_that_A": 3.63, "over_the_lowest_form_eV": {"r²SCAN": 0.04}}, {"form": "D", "F": {"height_A": 0.89, "neighbours_A": {"Cu": [1.99, 2.14, 2.25, 2.26, 2.46]}, "next_atom_beyond_those_A": 2.8, "Voronoi_volume_A3": 12.0, "from_the_nearest_Cu_site_A": 0.74, "Bader_charge_e": -0.77}, "emptiest_Cu_site_before_it_was_emptied": {"height_A": 1.13, "neighbours_A": {"Cu": [2.27, 2.4, 2.44, 2.44, 2.45, 2.45, 2.47, 2.62, 2.62, 2.7]}, "next_atom_beyond_those_A": 3.44, "Voronoi_volume_A3": 11.8}, "nearest_atom_to_that_site_now_A": 1.68, "F_to_that_A": 4.26, "over_the_lowest_form_eV": {"r²SCAN": 0.06}}, {"form": "E", "F": {"height_A": 1.07, "neighbours_A": {"Cu": [2.02, 2.1, 2.24, 2.39]}, "next_atom_beyond_those_A": 2.65, "Voronoi_volume_A3": 11.7, "from_the_nearest_Cu_site_A": 0.5, "Bader_charge_e": -0.77}, "emptiest_Cu_site_before_it_was_emptied": {"height_A": 1.13, "neighbours_A": {"Cu": [2.27, 2.4, 2.44, 2.44, 2.45, 2.45, 2.47, 2.62, 2.62, 2.7]}, "next_atom_beyond_those_A": 3.44, "Voronoi_volume_A3": 11.8}, "nearest_atom_to_that_site_now_A": 1.68, "F_to_that_A": 4.59, "over_the_lowest_form_eV": {"r²SCAN": 0.08}}, {"form": "F", "F": {"height_A": 0.97, "neighbours_A": {"Cu": [2.0, 2.12, 2.25, 2.39, 2.53]}, "next_atom_beyond_those_A": 2.64, "Voronoi_volume_A3": 11.9, "from_the_nearest_Cu_site_A": 0.61, "Bader_charge_e": -0.77}, "emptiest_Cu_site_before_it_was_emptied": {"height_A": 1.13, "neighbours_A": {"Cu": [2.27, 2.4, 2.44, 2.44, 2.45, 2.45, 2.47, 2.62, 2.62, 2.7]}, "next_atom_beyond_those_A": 3.44, "Voronoi_volume_A3": 11.8}, "nearest_atom_to_that_site_now_A": 1.69, "F_to_that_A": 4.64, "over_the_lowest_form_eV": {"r²SCAN": 0.12}}, {"form": "G", "F": {"height_A": 1.08, "neighbours_A": {"Cu": [2.08, 2.22, 2.29, 2.43, 2.59]}, "next_atom_beyond_those_A": 2.93, "Voronoi_volume_A3": 14.3, "from_the_nearest_Cu_site_A": 0.93, "Bader_charge_e": -0.77}, "emptiest_Cu_site_before_it_was_emptied": {"height_A": 1.67, "neighbours_A": {"Cu": [2.45, 2.45, 2.47, 2.53, 2.53, 2.59, 2.6, 2.6, 2.6, 2.61, 2.61]}, "next_atom_beyond_those_A": 3.34, "Voronoi_volume_A3": 12.5}, "nearest_atom_to_that_site_now_A": 1.59, "F_to_that_A": 1.59, "over_the_lowest_form_eV": {"r²SCAN": 0.26}}], "lowest_form_over_the_lowest_state_of_F_here_eV": {"r²SCAN": 0.46, "PBEsol": 0.48, "RPBE": 0.39}, "main_hops": [{"hop": 1, "between_forms": ["one that isn't listed", "B"], "atoms_that_move_A": [["Cu", 2.46], ["Cu", 2.26]], "Cu_at_the_top": {"height_A": 1.2, "neighbours_A": {"F": [2.28], "Cu": [2.32, 2.34, 2.48, 2.52, 2.53, 2.62, 2.77, 2.82]}, "next_atom_beyond_those_A": 2.99, "Voronoi_volume_A3": 12.6, "Bader_charge_e": 0.13}, "top_over_the_lowest_form_eV": {"r²SCAN": 0.28}}, {"hop": 2, "between_forms": ["F", "G"], "atoms_that_move_A": [["Cu", 2.33], ["F", 1.38]], "F_at_the_top": {"height_A": 1.19, "neighbours_A": {"Cu": [2.13, 2.16, 2.26]}, "next_atom_beyond_those_A": 2.54, "Voronoi_volume_A3": 13.0, "Bader_charge_e": -0.77}, "top_over_its_two_ends_eV": {"r²SCAN": [0.21, 0.08]}, "top_over_the_lowest_form_eV": {"r²SCAN": 0.34}}, {"hop": 3, "between_forms": ["one that isn't listed", "B"], "atoms_that_move_A": [["Cu", 2.22], ["Cu", 2.12], ["F", 0.81]], "F_at_the_top": {"height_A": 0.96, "neighbours_A": {"Cu": [2.04, 2.14, 2.15, 2.25, 2.43]}, "next_atom_beyond_those_A": 2.84, "Voronoi_volume_A3": 11.7, "Bader_charge_e": -0.78}, "top_over_the_lowest_form_eV": {"r²SCAN": 0.35}}, {"hop": 4, "between_forms": ["C", "G"], "atoms_that_move_A": [["Cu", 2.16]], "Cu_at_the_top": {"height_A": 1.16, "neighbours_A": {"Cu": [2.31, 2.35, 2.39, 2.49, 2.49, 2.71, 2.82, 2.9, 2.97], "F": [2.34]}, "next_atom_beyond_those_A": 3.28, "Voronoi_volume_A3": 12.8, "Bader_charge_e": 0.13}, "top_over_its_two_ends_eV": {"r²SCAN": [0.31, 0.1]}, "top_over_the_lowest_form_eV": {"r²SCAN": 0.35}}, {"hop": 5, "between_forms": ["E", "E"], "atoms_that_move_A": [["F", 4.87]], "F_at_the_top": {"height_A": 0.07, "neighbours_A": {"Cu": [2.0, 2.0, 2.02, 2.25, 2.39]}, "next_atom_beyond_those_A": 2.76, "Voronoi_volume_A3": 11.4, "Bader_charge_e": -0.79}, "top_over_its_two_ends_eV": {"r²SCAN": [0.6, 0.6]}, "top_over_the_lowest_form_eV": {"r²SCAN": 0.68}}], "lowest_route_along_[001]": {"hops_in_a_repeat": 7, "repeat_A": {"[001]": 3.58, "[1-20]": 0.0}, "highest_hop": 4, "migration_barrier_eV": {"r²SCAN": 0.35, "PBEsol": 0.36, "RPBE": 0.29}}, "lowest_route_along_[1-20]": {"hops_in_a_repeat": 8, "repeat_A": {"[001]": 1.79, "[1-20]": 4.0}, "highest_hop": 5, "migration_barrier_eV": {"r²SCAN": 0.68, "PBEsol": 0.74, "RPBE": 0.59}}}, {"defect": "F as an interstitial", "searched": {"PET-MAD": {"starts": 80, "forms": 14, "paths": 66}, "r²SCAN": {"forms": 2, "paths": 3, "further_tops_looked_at": 7}}, "forms": [{"form": "A", "F": {"height_A": 0.0, "neighbours_A": {"Cu": [2.08, 2.1, 2.1, 2.12, 2.12]}, "next_atom_beyond_those_A": 2.93, "Voronoi_volume_A3": 10.9, "Bader_charge_e": -0.77}, "over_the_lowest_form_eV": {"r²SCAN": 0.0}}, {"form": "B", "F": {"height_A": 0.0, "neighbours_A": {"Cu": [2.08, 2.11, 2.11, 2.11, 2.11]}, "next_atom_beyond_those_A": 2.93, "Voronoi_volume_A3": 11.0, "Bader_charge_e": -0.77}, "over_the_lowest_form_eV": {"r²SCAN": 0.01}}], "lowest_form_over_the_lowest_state_of_F_here_eV": {"r²SCAN": 0.2, "PBEsol": 0.19, "RPBE": 0.24}, "main_hops": [{"hop": 1, "between_forms": ["A", "B"], "atoms_that_move_A": [["F", 1.96]], "F_at_the_top": {"height_A": 0.0, "neighbours_A": {"Cu": [2.02, 2.03, 2.05]}, "next_atom_beyond_those_A": 2.56, "Voronoi_volume_A3": 11.7, "Bader_charge_e": -0.77}, "top_over_its_two_ends_eV": {"r²SCAN": [0.14, 0.13]}, "top_over_the_lowest_form_eV": {"r²SCAN": 0.14}}, {"hop": 2, "between_forms": ["A", "B"], "atoms_that_move_A": [["F", 1.61]], "F_at_the_top": {"height_A": 0.0, "neighbours_A": {"Cu": [2.08, 2.08, 2.33, 2.33, 2.38, 2.38, 2.55, 2.57, 2.61]}, "next_atom_beyond_those_A": 3.09, "Voronoi_volume_A3": 10.3, "Bader_charge_e": -0.77}, "top_over_its_two_ends_eV": {"r²SCAN": [0.16, 0.15]}, "top_over_the_lowest_form_eV": {"r²SCAN": 0.16}}, {"hop": 3, "between_forms": ["A", "B"], "atoms_that_move_A": [["F", 3.98]], "F_at_the_top": {"height_A": 0.73, "neighbours_A": {"Cu": [1.98, 2.01, 2.11, 2.18, 2.24]}, "next_atom_beyond_those_A": 2.87, "Voronoi_volume_A3": 10.9, "Bader_charge_e": -0.77}, "top_over_its_two_ends_eV": {"r²SCAN": [0.67, 0.66]}, "top_over_the_lowest_form_eV": {"r²SCAN": 0.67}}], "lowest_route_along_[001]": {"hops_in_a_repeat": 2, "repeat_A": {"[001]": 3.58, "[1-20]": 0.0}, "highest_hop": 2, "migration_barrier_eV": {"r²SCAN": 0.16, "PBEsol": 0.18, "RPBE": 0.11}}, "lowest_route_along_[1-20]": {"hops_in_a_repeat": 2, "repeat_A": {"[001]": 1.79, "[1-20]": 4.0}, "highest_hop": 3, "migration_barrier_eV": {"r²SCAN": 0.67, "PBEsol": 0.71, "RPBE": 0.59}}}], "result": {"in the perfect crystal": {"carried_in_r²SCAN_by": "F as an interstitial", "activation_energy_eV": {"r²SCAN": 1.11, "PBEsol": 1.21, "RPBE": 1.04}}, "along [001]": {"carried_in_r²SCAN_by": "F as an interstitial", "activation_energy_eV": {"r²SCAN": 0.35, "PBEsol": 0.37, "RPBE": 0.34}}, "along [1-20]": {"carried_in_r²SCAN_by": "F as an interstitial", "activation_energy_eV": {"r²SCAN": 0.87, "PBEsol": 0.9, "RPBE": 0.82}}, "segregation_energy_eV_negative_if_bound": {"r²SCAN": -1.12, "PBEsol": -1.05, "RPBE": -0.97}, "easiest_top_over_the_lowest_state_in_the_perfect_crystal_eV": {"r²SCAN": -0.77, "PBEsol": -0.69, "RPBE": -0.62}, "easiest_direction_less_the_perfect_crystal_eV": {"r²SCAN": -0.75, "PBEsol": -0.84, "RPBE": -0.69}, "agreement": "The methods agree on the sign. In r²SCAN, PBEsol and RPBE the activation energy is lower along the boundary. They span 0.15 eV, or 18% of the largest.", "with_the_segregation_energy_counted": {"about": "That difference plus the segregation energy is the change in the activation energy of the flux of F, while it's dilute and in equilibrium with the perfect crystal. A strongly bound one soon fills its sites, and then gains less.", "easiest_direction_less_the_perfect_crystal_eV": {"r²SCAN": -1.87, "PBEsol": -1.9, "RPBE": -1.66}, "agreement": "The methods agree on the sign. In r²SCAN, PBEsol and RPBE that flux has a lower activation energy along the boundary. They span 0.24 eV, or 13% of the largest."}, "log10_rates": {"about": "The common logarithm of (kT/h) exp(−E/kT), per second, with that activation energy as E. The prefactor is assumed, and entropies and correlation are left out, so it may be off by a few powers of ten.", "at_100_C": {"easiest direction": {"r²SCAN": 8.2, "PBEsol": 7.9, "RPBE": 8.3, "spread": 0.4}, "perfect crystal": {"r²SCAN": -2.1, "PBEsol": -3.5, "RPBE": -1.2, "spread": 2.3}}, "at_400_C": {"easiest direction": {"r²SCAN": 10.5, "PBEsol": 10.4, "RPBE": 10.6, "spread": 0.2}, "perfect crystal": {"r²SCAN": 4.8, "PBEsol": 4.1, "RPBE": 5.4, "spread": 1.3}}}}, "structures": {"of": "F as an interstitial, at the boundary, relaxed in r²SCAN", "cell_A": [[10.727, 0.0, 0.0], [3.5757, 7.9954, 0.0], [0.0, 0.0, 24.6857]], "boundary_at_z_A": 12.34, "symbols": "Cu Cu Cu Cu Cu Cu Cu Cu Cu Cu Cu Cu Cu Cu Cu Cu Cu Cu Cu Cu Cu Cu Cu Cu Cu Cu Cu Cu Cu Cu Cu Cu Cu Cu Cu Cu Cu Cu Cu Cu Cu Cu Cu Cu Cu Cu Cu Cu Cu Cu Cu Cu Cu Cu Cu Cu Cu Cu Cu Cu Cu Cu Cu Cu Cu Cu Cu Cu Cu Cu Cu Cu Cu Cu Cu Cu Cu Cu Cu Cu Cu Cu Cu Cu Cu Cu Cu Cu Cu Cu Cu Cu Cu Cu Cu Cu Cu Cu Cu Cu Cu Cu Cu Cu Cu Cu Cu Cu Cu Cu Cu Cu Cu Cu Cu Cu Cu Cu Cu Cu Cu Cu Cu Cu Cu Cu Cu Cu Cu Cu Cu Cu Cu Cu Cu Cu Cu Cu Cu Cu Cu Cu Cu Cu Cu Cu Cu Cu Cu Cu Cu Cu Cu Cu Cu Cu Cu Cu Cu Cu Cu Cu Cu Cu Cu Cu Cu Cu Cu Cu Cu Cu Cu Cu Cu Cu Cu Cu Cu Cu F", "lowest_form_A": [[-0.89, 3.9, 0.0], [0.89, 2.36, 1.13], [2.68, 0.77, 1.67], [2.68, 0.77, 23.01], [0.89, 2.36, 23.55], [2.68, 3.9, 0.0], [4.47, 2.36, 1.13], [6.26, 0.77, 1.67], [6.26, 0.77, 23.01], [4.47, 2.36, 23.55], [0.89, 7.9, 0.0], [2.68, 6.36, 1.13], [4.47, 4.77, 1.67], [4.47, 4.77, 23.01], [2.68, 6.36, 23.55], [6.26, 3.9, 0.0], [8.04, 2.36, 1.13], [9.83, 0.77, 1.67], [9.83, 0.77, 23.01], [8.04, 2.36, 23.55], [4.47, 7.9, 0.0], [6.26, 6.36, 1.13], [8.04, 4.77, 1.67], [8.04, 4.77, 23.01], [6.26, 6.36, 23.55], [8.04, 7.9, 0.0], [9.83, 6.36, 1.13], [11.62, 4.77, 1.67], [11.62, 4.77, 23.01], [9.83, 6.36, 23.55], [-0.89, 3.2, 2.56], [0.89, 1.57, 3.4], [0.89, 3.98, 4.14], [-0.9, 2.38, 4.96], [0.89, 0.78, 5.76], [0.9, 3.18, 6.54], [2.69, 1.57, 7.35], [0.9, -0.02, 8.15], [0.92, 2.38, 8.9], [2.7, 0.74, 9.77], [-0.83, 3.22, 10.46], [0.9, 1.61, 11.2], [2.64, 0.09, 12.34], [0.9, 1.62, 13.48], [-0.83, 3.22, 14.23], [2.69, 0.74, 14.91], [0.92, 2.38, 15.78], [0.89, -0.02, 16.54], [2.69, 1.57, 17.33], [0.9, 3.18, 18.15], [0.89, 0.78, 18.92], [-0.9, 2.38, 19.73], [0.89, 3.98, 20.54], [0.89, 1.56, 21.29], [-0.9, 3.2, 22.13], [2.68, 3.2, 2.56], [4.47, 1.56, 3.4], [4.47, 3.98, 4.14], [2.68, 2.38, 4.95], [4.47, 0.77, 5.77], [4.47, 3.18, 6.54], [6.25, 1.57, 7.35], [4.46, -0.04, 8.17], [4.47, 2.38, 8.92], [6.23, 0.72, 9.75], [2.7, 3.17, 10.64], [4.49, 1.59, 11.21], [6.25, -0.01, 12.34], [4.49, 1.59, 13.48], [2.7, 3.17, 14.04], [6.22, 0.72, 14.94], [4.47, 2.38, 15.76], [4.46, -0.04, 16.51], [6.25, 1.57, 17.33], [4.47, 3.18, 18.14], [4.47, 0.77, 18.92], [2.68, 2.38, 19.73], [4.47, 3.98, 20.54], [4.47, 1.56, 21.29], [2.68, 3.2, 22.13], [0.89, 7.2, 2.55], [2.68, 5.56, 3.4], [2.68, 7.98, 4.14], [0.89, 6.38, 4.95], [2.68, 4.78, 5.76], [2.68, 7.18, 6.54], [4.47, 5.57, 7.34], [2.69, 3.97, 8.15], [2.69, 6.39, 8.9], [4.45, 4.75, 9.73], [0.94, 7.15, 10.61], [2.72, 5.58, 11.2], [4.47, 4.01, 12.34], [2.72, 5.58, 13.48], [0.94, 7.15, 14.07], [4.45, 4.75, 14.95], [2.69, 6.39, 15.78], [2.69, 3.97, 16.54], [4.47, 5.57, 17.34], [2.68, 7.18, 18.15], [2.68, 4.78, 18.92], [0.89, 6.38, 19.73], [2.68, 7.98, 20.54], [2.68, 5.56, 21.29], [0.89, 7.2, 22.13], [6.26, 3.2, 2.56], [8.04, 1.56, 3.4], [8.04, 3.98, 4.14], [6.26, 2.38, 4.95], [8.04, 0.78, 5.77], [8.04, 3.18, 6.54], [9.82, 1.58, 7.36], [8.04, -0.02, 8.16], [8.02, 2.4, 8.93], [9.83, 0.77, 9.75], [6.25, 3.22, 10.65], [7.96, 1.46, 11.16], [9.86, -0.05, 12.34], [7.96, 1.46, 13.52], [6.25, 3.22, 14.04], [9.83, 0.77, 14.94], [8.02, 2.4, 15.76], [8.04, -0.02, 16.52], [9.82, 1.58, 17.33], [8.04, 3.18, 18.14], [8.04, 0.78, 18.91], [6.26, 2.38, 19.73], [8.04, 3.98, 20.54], [8.04, 1.56, 21.29], [6.26, 3.2, 22.13], [4.47, 7.2, 2.55], [6.26, 5.56, 3.4], [6.26, 7.98, 4.14], [4.47, 6.38, 4.95], [6.26, 4.77, 5.76], [6.26, 7.18, 6.54], [8.04, 5.57, 7.35], [6.25, 3.98, 8.16], [6.24, 6.4, 8.91], [8.02, 4.79, 9.76], [4.43, 7.23, 10.6], [6.13, 5.67, 11.19], [7.91, 4.59, 12.34], [6.13, 5.66, 13.5], [4.43, 7.23, 14.08], [8.02, 4.79, 14.92], [6.24, 6.4, 15.78], [6.25, 3.98, 16.52], [8.04, 5.57, 17.34], [6.26, 7.18, 18.15], [6.25, 4.77, 18.92], [4.47, 6.38, 19.74], [6.26, 7.98, 20.54], [6.26, 5.56, 21.29], [4.47, 7.2, 22.13], [8.05, 7.2, 2.55], [9.83, 5.56, 3.4], [9.83, 7.98, 4.15], [8.05, 6.38, 4.95], [9.83, 4.78, 5.76], [9.83, 7.17, 6.54], [11.63, 5.58, 7.35], [9.83, 3.98, 8.14], [9.83, 6.38, 8.91], [11.66, 4.76, 9.75], [8.02, 7.16, 10.69], [9.89, 5.63, 11.19], [11.7, 4.08, 12.34], [9.88, 5.63, 13.5], [8.02, 7.15, 13.99], [11.66, 4.76, 14.94], [9.83, 6.38, 15.77], [9.83, 3.98, 16.55], [11.62, 5.58, 17.34], [9.83, 7.17, 18.14], [9.83, 4.78, 18.92], [8.04, 6.38, 19.74], [9.83, 7.98, 20.54], [9.83, 5.56, 21.29], [8.05, 7.2, 22.13], [-1.69, 2.85, 12.34]], "top_of_the_easiest_route_A": [[-0.89, 3.9, 0.0], [0.89, 2.36, 1.13], [2.68, 0.77, 1.67], [2.68, 0.77, 23.01], [0.89, 2.36, 23.55], [2.68, 3.9, 0.0], [4.47, 2.36, 1.13], [6.26, 0.77, 1.67], [6.26, 0.77, 23.01], [4.47, 2.36, 23.55], [0.89, 7.9, 0.0], [2.68, 6.36, 1.13], [4.47, 4.77, 1.67], [4.47, 4.77, 23.01], [2.68, 6.36, 23.55], [6.26, 3.9, 0.0], [8.04, 2.36, 1.13], [9.83, 0.77, 1.67], [9.83, 0.77, 23.01], [8.04, 2.36, 23.55], [4.47, 7.9, 0.0], [6.26, 6.36, 1.13], [8.04, 4.77, 1.67], [8.04, 4.77, 23.01], [6.26, 6.36, 23.55], [8.04, 7.9, 0.0], [9.83, 6.36, 1.13], [11.62, 4.77, 1.67], [11.62, 4.77, 23.01], [9.83, 6.36, 23.55], [-0.89, 3.2, 2.56], [0.89, 1.56, 3.4], [0.89, 3.98, 4.14], [-0.9, 2.38, 4.96], [0.89, 0.77, 5.77], [0.9, 3.17, 6.54], [2.69, 1.56, 7.35], [0.9, -0.03, 8.16], [0.91, 2.38, 8.91], [2.7, 0.74, 9.75], [-0.91, 3.23, 10.43], [0.96, 1.55, 11.18], [2.68, 0.03, 12.34], [0.96, 1.55, 13.5], [-0.91, 3.23, 14.25], [2.7, 0.74, 14.93], [0.91, 2.38, 15.77], [0.9, -0.03, 16.53], [2.69, 1.56, 17.34], [0.9, 3.17, 18.15], [0.89, 0.78, 18.92], [-0.9, 2.38, 19.73], [0.89, 3.98, 20.54], [0.89, 1.56, 21.29], [-0.89, 3.2, 22.13], [2.68, 3.2, 2.56], [4.47, 1.56, 3.4], [4.47, 3.98, 4.14], [2.68, 2.38, 4.95], [4.47, 0.77, 5.76], [4.47, 3.17, 6.54], [6.25, 1.56, 7.35], [4.47, -0.04, 8.16], [4.47, 2.38, 8.92], [6.23, 0.72, 9.76], [2.69, 3.18, 10.65], [4.47, 1.59, 11.21], [6.25, 0.02, 12.34], [4.47, 1.59, 13.48], [2.69, 3.18, 14.03], [6.23, 0.73, 14.93], [4.47, 2.38, 15.76], [4.47, -0.04, 16.52], [6.25, 1.56, 17.33], [4.47, 3.17, 18.14], [4.47, 0.77, 18.92], [2.68, 2.38, 19.73], [4.47, 3.98, 20.54], [4.47, 1.56, 21.29], [2.68, 3.2, 22.13], [0.9, 7.2, 2.56], [2.68, 5.56, 3.4], [2.68, 7.98, 4.15], [0.89, 6.38, 4.95], [2.68, 4.77, 5.77], [2.68, 7.17, 6.54], [4.47, 5.56, 7.35], [2.69, 3.96, 8.16], [2.69, 6.37, 8.91], [4.47, 4.73, 9.75], [0.9, 7.15, 10.64], [2.72, 5.58, 11.2], [4.48, 4.01, 12.34], [2.72, 5.58, 13.49], [0.9, 7.16, 14.04], [4.47, 4.74, 14.94], [2.69, 6.38, 15.77], [2.69, 3.96, 16.52], [4.47, 5.57, 17.33], [2.68, 7.17, 18.14], [2.68, 4.77, 18.92], [0.89, 6.38, 19.73], [2.68, 7.98, 20.54], [2.68, 5.56, 21.29], [0.89, 7.2, 22.13], [6.26, 3.2, 2.56], [8.04, 1.56, 3.4], [8.04, 3.98, 4.14], [6.26, 2.38, 4.95], [8.04, 0.77, 5.77], [8.04, 3.17, 6.54], [9.83, 1.57, 7.36], [8.04, -0.04, 8.17], [8.02, 2.37, 8.91], [9.83, 0.73, 9.75], [6.26, 3.18, 10.66], [7.98, 1.54, 11.18], [9.84, -0.13, 12.34], [7.98, 1.54, 13.5], [6.26, 3.19, 14.03], [9.83, 0.74, 14.94], [8.02, 2.38, 15.77], [8.04, -0.04, 16.52], [9.83, 1.57, 17.33], [8.04, 3.17, 18.15], [8.04, 0.77, 18.91], [6.25, 2.38, 19.73], [8.04, 3.98, 20.54], [8.04, 1.56, 21.29], [6.26, 3.2, 22.13], [4.47, 7.2, 2.56], [6.26, 5.56, 3.4], [6.26, 7.98, 4.14], [4.47, 6.38, 4.95], [6.25, 4.77, 5.76], [6.26, 7.17, 6.54], [8.04, 5.56, 7.35], [6.25, 3.96, 8.16], [6.25, 6.38, 8.91], [8.02, 4.76, 9.76], [4.47, 7.18, 10.61], [6.22, 5.61, 11.2], [7.96, 4.2, 12.34], [6.22, 5.61, 13.48], [4.47, 7.18, 14.07], [8.02, 4.76, 14.93], [6.25, 6.38, 15.77], [6.25, 3.96, 16.53], [8.04, 5.56, 17.34], [6.26, 7.17, 18.15], [6.25, 4.77, 18.92], [4.47, 6.38, 19.73], [6.26, 7.98, 20.54], [6.26, 5.56, 21.29], [4.47, 7.2, 22.13], [8.04, 7.2, 2.56], [9.83, 5.56, 3.39], [9.83, 7.97, 4.15], [8.04, 6.38, 4.95], [9.83, 4.77, 5.76], [9.83, 7.16, 6.54], [11.62, 5.56, 7.35], [9.83, 3.98, 8.12], [9.83, 6.37, 8.92], [11.64, 4.75, 9.76], [8.03, 7.17, 10.66], [9.82, 5.6, 11.2], [11.7, 4.21, 12.34], [9.82, 5.6, 13.48], [8.03, 7.17, 14.02], [11.64, 4.76, 14.93], [9.83, 6.37, 15.76], [9.83, 3.98, 16.56], [11.62, 5.57, 17.33], [9.83, 7.17, 18.14], [9.83, 4.77, 18.93], [8.04, 6.38, 19.73], [9.83, 7.98, 20.54], [9.83, 5.56, 21.29], [8.04, 7.2, 22.13], [-0.87, 2.41, 12.34]]}, "run_times": ["search for forms and paths on the learned potential PET-MAD, 28 runs (107 to 181 atoms): 2 to 1,277 s each on 8 vCPUs (AMD EPYC, AMD EPYC 9755, Intel Xeon).", "search for forms and paths on the learned potential PET-MAD, 2 runs (179 to 181 atoms): 1,770 to 4,647 s each on 16 vCPUs (AMD EPYC).", "force constants on the learned potential PET-MAD, from which DFT's optimiser starts, 23 runs (179 to 181 atoms): 50 to 395 s each on 8 vCPUs (AMD EPYC, AMD EPYC 9755, Intel Xeon).", "r²SCAN relaxations of forms, paths and saddles in the DFT code, 29 runs (179 to 181 atoms): 12 to 215 s each on one H100.", "r²SCAN single point, with a search for lower electronic states, in the DFT code, 25 runs (107 to 181 atoms): 37 to 99 s each on one H100.", "PBEsol stresses of the perfect crystal, for its lattice, in the DFT code (1 atoms): 4 s on 16 vCPUs (AMD EPYC).", "PBEsol single point, with a search for lower electronic states, in the DFT code, 18 runs (107 to 181 atoms): 23 to 43 s each on one H100.", "RPBE stresses of the perfect crystal, for its lattice, in the DFT code (1 atoms): 5 s on 16 vCPUs (AMD EPYC).", "RPBE single point, with a search for lower electronic states, in the DFT code, 18 runs (107 to 181 atoms): 25 to 52 s each on one H100.", "r²SCAN single point, with a search for lower electronic states, in the DFT code (180 atoms): 584 s on 32 vCPUs (AMD EPYC).", "r²SCAN relaxations of forms, paths and saddles in the DFT code, 7 runs (107 to 109 atoms): 217 to 659 s each on 8 vCPUs (AMD EPYC 9755, Intel Xeon).", "r²SCAN single point, with a search for lower electronic states, in the DFT code (108 atoms): 474 s on 16 vCPUs (AMD EPYC).", "PBEsol single point, with a search for lower electronic states, in the DFT code (108 atoms): 281 s on 16 vCPUs (AMD EPYC).", "RPBE single point, with a search for lower electronic states, in the DFT code (108 atoms): 298 s on 16 vCPUs (AMD EPYC)."]}